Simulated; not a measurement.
{"formula": "PaHBrCl", "space_group": "R3m", "property": "magnetic ground state among collinear orders", "method": {"name": "r²SCAN+rVV10", "program": "dft", "known_error": "On compounds of Ce, Yb and the actinides in our tests, it told rightly whether a magnet has a net moment or is an antiferromagnet in 29 of 41, and gave moments to 30 of 43 that have no magnetic order. Its competing phases and elements may have used any of our builds. Put on one zero, their energies agreed within 0.13 meV per atom in nine of ten, but about one magnetic run in fifty ended in another state."}, "notes": ["The moments are spins alone, and a site's is that within a sphere whose radius is about 0.4 of its atom's shortest bond.", "The values with spin–orbit coupling rest on a further run, with no atom moved and the spins started along c. All the others leave it out.", "The polarisation is averaged over about 0.1 eV.", "Few compounds of Pa have been made, so a missing competing phase is likelier than usual.", "A partly filled 5f shell has several states in r²SCAN, and a calculation can end in one that is up to 0.1 eV per atom above the lowest, with another gap and another ranking of the magnetic orders. In our tests, r²SCAN's volumes for metals with moments on uranium, plutonium or americium ran from 6% too small to 15% too large.", "Without a U, r²SCAN+rVV10 can turn an insulating oxide or halide with moments into a metal.", "r²SCAN+rVV10 can give a metal moments that are too large, or that the real one lacks, and can choose the wrong order."], "caution": "Some of these results are doubtful; see the notes after them.", "values": {"magnetic_order": "ferromagnetic", "kind_of_order_is_decided_in_this_method": false, "net_moment_μB_per_formula_unit": 2.0, "magnetisation_T": 0.26, "site_moments_μB": {"Pa": 1.16, "H": 0.03}, "spin_polarisation_at_fermi_level_percent": 100, "whole_band_gap_of_the_insulating_spin_eV": 4.93, "with_spin_orbit": {"sizes_of_spin_moments_μB": {"Pa": 1.08}, "net_spin_moment_μB_per_formula_unit": 1.94}, "without_it_on_the_same_k_points": {"sizes_of_spin_moments_μB": {"Pa": 1.16}, "net_spin_moment_μB_per_formula_unit": 2.0}, "list_of_orders": [{"order": "parallel spins", "energy_meV_per_magnetic_atom": 0}, {"order": "spins opposed in none of the Pa–Pa pairs at 3.83 Å, none at 6.63 Å and all at 7.29 Å", "energy_meV_per_magnetic_atom": 0.7}, {"order": "spins opposed in 1/3 of the Pa–Pa pairs at 3.83 Å, 2/3 at 6.63 Å and 5/6 at 7.29 Å", "energy_meV_per_magnetic_atom": 108}, {"order": "spins opposed in 2/3 of the Pa–Pa pairs at 3.83 Å, 2/3 at 6.63 Å and 1/3 at 7.29 Å", "energy_meV_per_magnetic_atom": 181}]}, "structure": {"cell": {"a": 3.826, "c": 20.836}, "sites": [["Pa", "3a", 0, 0, 0], ["H", "3a", 0, 0, 0.3342], ["Br", "3a", 0, 0, 0.7653], ["Cl", "3a", 0, 0, 0.5771]], "relaxed_in": "r²SCAN+rVV10", "starting_structure": "a calculated one from the Alexandria database"}, "ground_state": {"method": "r²SCAN+rVV10", "program": "dft", "energy_above_hull_meV_per_atom": 1}, "notes_on_the_results": {"notes": ["By their coarse meshes of k-points, the list's energies can be several meV off.", "The moments on protactinium are the spins alone, without the orbital moment, which opposes the spin and is usually as large or larger. The real moments on protactinium, and their order, may be quite different, and in many such metals they vanish.", "The magnetic order is undecided, since the lowest states are too close to rank with confidence. One of them has opposed spins and no net moment, and the values are for another.", "This is the lowest state found from 11 collinear starts. The list's distances and energies, per Pa, are from rougher runs with fewer k-points, on the structure relaxed from parallel spins. With the two compared states relaxed and with the full k-points, the best other state lies 0.7 meV per Pa higher. The list leaves out further states, from +182 up.", "It is a half-metal, with its gap in the minority spin. DFT can miss strong correlation in the 5f bands of protactinium, so the real states at the Fermi level may be quite different."]}}